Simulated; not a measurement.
{"fragment": "Ta(cyclo[CCHCHCHCH])", "formula": "TaC5H4", "covered_by": "Si*, 18 in the cell, or 11.8 a nm²", "face": "TaSi₂(10-12)", "about": "Part of a network of reactions for the thermal atomic layer deposition of TaSi2 on itself. The slab was cut from the crystal at rev-vdW-DF2's lattice (a = 4.800, c = 6.586 Å), and is 7.6 Å thick, with its lowest 52% of atoms held and Si outermost. In rev-vdW-DF2 it had the lowest surface energy of 24 endings of 6 low-index faces that aren't polar, each in its smallest cell, at chemical potentials midway between those of the film's equilibria with its two neighbouring solids. In rev-vdW-DF2's tests of this slab with Cl, CO and an adatom, a finer k-mesh than the energies' moved an energy of adsorption by up to 0.009 eV (0.6%), a wider cell (where the site was the same) by 0.01 eV (0.7%), and more held layers by 0.06 eV (3.8%), where the percentages are of those energies' mean size.", "method": "Plane-wave PAW DFT in our DFT code. rev-vdW-DF2 made the structures and vibrations, from starts that learned potentials proposed, and r²SCAN+rVV10, optB88-vdW and RPBE are single points on those structures. optB88-vdW is close kin to rev-vdW-DF2, so their agreement shows little. RPBE has no dispersion, so it binds large fragments too weakly, to the slab and to each other. A star marks what is adsorbed. Energies are electronic, with no zero-point energy unless they say so. PET-MAD ran with D3 dispersion. The slab is Ta27Si60, with its lowest 45 atoms held, in a cell of 1.53 nm² by 25 Å, with a dipole correction. Its k-mesh is 2×2 shifted for structures and 3×3 shifted for energies, which are extrapolated from a Gaussian smearing of 0.2 eV. Each energy had a search for lower electronic states. rev-vdW-DF2's also tested for a magnet, and the other methods have spin only where it found one. In a bond or a structure the slab's atoms are marked (s) and the layer's (l), and z is from the slab's highest atom under the layer alone. Atoms count as bonded within 1.22 times the sum of their covalent radii plus 0.1 Å, and hollows of different stacking aren't told apart. Wavenumbers are with the slab held still, so by the reduced mass the stretch of a bond to one of its atoms is too low, by up to about half where that atom is much the lighter. The layer is held still too, so the stretch of a heavy atom's bond to one of its light atoms can be several times too low. The layer serves as the surface. Its atoms stay near their places in the lowest arrangement found in which all touch the slab, and none of the slab's moves by over about 1.8 Å. Each energy is taken against that layer alone. Whatever the equation names is added to the whole layer. Whether such a layer would form, or last at a process's temperature, isn't tested here.", "the_layer_alone_in_rev-vdW-DF2": {"copies_by_their_bonds": {"Si to 1 Si and 1 Ta": 5, "Si to 3 Si and 1 Ta": 4, "Si to 2 Si and 2 Ta": 4, "Si to 1 Si": 2, "Si to 4 Si and 2 Ta": 1, "Si to 1 Si and 2 Ta": 1, "no bond to the slab": 1}, "contacts_of_bonding_length_between_copies": {"Si–Si": 20}, "it_rebuilds_the_face": "It moves atoms of the slab by up to about 1.6 Å."}, "known_errors": ["Against 9 binding energies of H, O and small molecules on Ru, Rh and Ir, derived from measurements, the mean absolute error was 0.33 eV (29% of the mean size) in rev-vdW-DF2, 0.49 (43%) in r²SCAN+rVV10, 0.33 (29%) in optB88-vdW and 0.29 (25%) in RPBE. In rev-vdW-DF2, all of them were too strong. RPBE's error is mostly that of NH₃ and two alkanes, which it binds too weakly or not at all. In rev-vdW-DF2, 7 differences between them of over 0.2 eV (0.61 on average) were 25% off, and 100% had the right sign. So rev-vdW-DF2 missed our pass mark (0.2 eV and 25%, with differences under 50% off and 85% right in sign). Trends between faces are barely tested. No measured case had a halogen, a precursor or a large ligand, or was on Mo or a compound.", "In all 26 whole reactions that were checked against tabulated enthalpies (of metal halides, carbonyls and RuO₄), all four methods put the way from the gaseous precursor to the film too far uphill, by a mean 1.6 to 1.9 eV a molecule (47% to 57% of the mean size). Their spread doesn't show this error, and how it's shared among the steps is unknown.", "That check is of clean faces. Among spectators only two values were checked, water's binding among O on Ru and CO's barrier to burning among O on Rh (with 0.44 of a layer, against the measured 0.5), and the mean absolute error was 0.18 eV (20% of the mean size) in rev-vdW-DF2, 0.33 (37%) in r²SCAN+rVV10, 0.18 (21%) in optB88-vdW and 0.27 (30%) in RPBE. These are too few for a pass.", "A lower arrangement may exist. A fragment that is no step's reactant has seldom had such a start.", "Of 161 random states and tops on covered faces, a search twice as long from another seed found one lower by over 0.1 eV for 29 (18%), by 1.12 eV at most, and only a higher one for 25. It found one for 1 of the 2 that had none.", "In 14 random cases with no spin in the narrower cells, VASP's r²SCAN+rVV10 gave the saddles' heights over their two ends within 0.008 eV of this program's on average (1.0% of their mean size), and 0.04 eV at worst."], "search": "The learned potential PET-MAD relaxed 112 starts, and then 96 changes to the lowest. Another learned potential relaxed the lowest again, with more starts. DFT relaxed 5 of the proposed structures.", "reaction": "Ta(solid) + 5 CH4(g) → Ta(cyclo[CCHCHCHCH])* + 8 H2(g)", "its_energy_eV": {"covered": {"rev-vdW-DF2": 3.98, "r²SCAN+rVV10": 4.39, "optB88-vdW": 3.99, "RPBE": 5.43, "range": "1.45 eV, 33% of their mean size (0.41 eV without RPBE)", "signs": "agree"}, "clean": {"rev-vdW-DF2": 4.17, "r²SCAN+rVV10": 4.68, "optB88-vdW": 4.24, "RPBE": 5.34}}, "rise_from_the_clean_face_eV": {"rev-vdW-DF2": -0.19, "r²SCAN+rVV10": -0.29, "optB88-vdW": -0.24, "RPBE": 0.09, "range": "0.38 eV, 188% of their mean size (0.10 eV without RPBE)", "signs": "differ, but only by RPBE's"}, "in_rev-vdW-DF2": {"bonded": "Ta to 5 Si and 1 Ta; C to 1 Si", "bonded_on_the_clean_face": "Ta to 5 Si and 2 Ta; C to 1 Si", "bonds_to_the_slab_Å": {"Ta1–Si(s)": [2.46, 2.64], "Ta1–Si(l)": [2.49, 2.6, 2.77], "Ta1–Ta(s)": [3.46], "C2–Si(l)": [1.9]}, "own_bonds_Å": {"Ta1–C2": 2.39, "Ta1–C3": 2.39, "C2–C3": 1.44, "Ta1–C5": 2.41, "C3–C5": 1.42, "Ta1–C7": 2.42, "C5–C7": 1.43, "Ta1–C9": 2.41, "C2–C9": 1.44, "C7–C9": 1.43}, "bader_charge_e": 0.07, "bader_charges_e": {"Ta1": 1.16, "C2": -0.77, "C3": -0.17, "C5": -0.15, "C7": -0.15, "C9": -0.14}, "work_function_eV": {"the_layer_alone": 4.92, "with_it": 4.53}, "structure_Å": "Ta1 0.00 0.00 0.63; C2 -2.01 0.28 1.89; C3 -1.28 1.52 1.96; H4 -1.61 2.47 1.55; C5 -0.06 1.30 2.66; H6 0.69 2.05 2.88; C7 -0.02 -0.07 3.05; H8 0.77 -0.56 3.61; C9 -1.22 -0.69 2.59; H10 -1.50 -1.73 2.77; Ta(s) -0.13 -1.39 -2.54; Si(s) 0.57 1.20 -1.65; Si(s) -1.78 0.22 -1.05; Si(l) 2.33 1.39 0.08; Si(l) -0.92 -2.32 -0.09; Si(l) 1.87 -1.41 -0.22; Si(l) -3.51 0.08 0.74"}, "run_times": ["a search for a fragment's layers with the learned potential PET-MAD (120 atoms): 3,167 s on 16 vCPUs (AMD EPYC).", "anneals by molecular dynamics, and relaxations with a learned potential, and not DFT (105 atoms): 94 s on one shared H100.", "relaxations with a learned potential, and not DFT, 2 runs (105 to 115 atoms): 2 to 31 s each on one shared H100.", "rev-vdW-DF2 relaxation of a slab in our DFT code, 10 runs (105 to 115 atoms): 73 to 683 s each on 16 vCPUs (AMD EPYC, Intel Xeon).", "rev-vdW-DF2 single point on a slab in our DFT code, with a search for lower electronic states, 5 runs (105 to 115 atoms): 61 to 586 s each on 16 vCPUs (AMD EPYC, Intel Xeon).", "a search for a fragment's poses with the learned potential PET-MAD (115 atoms): 1,355 s on 16 vCPUs (AMD EPYC).", "r²SCAN+rVV10 single point on a slab in our DFT code, with a search for lower electronic states, 2 runs (105 to 115 atoms): 172 to 216 s each on 16 vCPUs (AMD EPYC).", "optB88-vdW single point on a slab in our DFT code, with a search for lower electronic states, 2 runs (105 to 115 atoms): 97 to 219 s each on 16 vCPUs (AMD EPYC, Intel Xeon).", "RPBE single point on a slab in our DFT code, with a search for lower electronic states, 2 runs (105 to 115 atoms): 51 to 179 s each on 16 vCPUs (AMD EPYC, Intel Xeon).", "rev-vdW-DF2 force constants of an adsorbate by finite differences in our DFT code, 2 runs (115 atoms): 913 to 1,211 s each on 16 vCPUs (Intel Xeon)."]}